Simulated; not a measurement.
{"step": "Al(CH3)3* → Al(CH3)2* + CH3*", "face": "θ-CuAl₂(101)", "about": "Part of a network of reactions for the thermal atomic layer deposition of CuAl2 on itself. The slab was cut from the crystal at rev-vdW-DF2's lattice (a = 6.044, c = 4.870 Å), and is 6.3 Å thick, with its lowest 42% of atoms held and Al and Cu outermost. In rev-vdW-DF2 its surface energy is 20% above that of the lowest face that was tried, (001), at chemical potentials midway between those of the film's equilibria with its two neighbouring solids. In rev-vdW-DF2's tests of this slab with Cl, CO and an adatom, a finer k-mesh than the energies' moved an energy of adsorption by up to 0.03 eV (2.5%), a wider cell (where the site was the same) by 0.01 eV (1.1%), and more held layers by 0.11 eV (10.4%), where the percentages are of those energies' mean size. By rev-vdW-DF2's static energies this ending would take up more Al even at the film's Al-poor limit, so a lone fragment here binds to a face that would probably be partly covered. The film is taken to be this form of the crystal, though it may grow in another, or be amorphous.", "method": "Plane-wave PAW DFT in our DFT code. rev-vdW-DF2 made the structures and vibrations, from starts that learned potentials proposed, and r²SCAN+rVV10, optB88-vdW and RPBE are single points on those structures. optB88-vdW is close kin to rev-vdW-DF2, so their agreement shows little, and RPBE has no dispersion, so it binds large fragments too weakly. A star marks what is adsorbed. Each fragment is alone in its cell on a clean face, where a film that grows is crowded and rough. Energies are electronic, with no zero-point energy unless they say so. The slab is Al48Cu24, with its lowest 30 atoms held, in a cell of 1.41 nm² by 22.5 Å, with a dipole correction. Its k-mesh is 2×2 shifted for structures and 3×3 shifted for energies, which are extrapolated from a Gaussian smearing of 0.2 eV. Each energy had a search for lower electronic states. rev-vdW-DF2's also tested for a magnet, and the other methods have spin only where it found one. Wavenumbers are with the slab held still, so by the reduced mass the stretch of a bond to one of its atoms is too low, by up to about half where that atom is much the lighter. Reactants and products are each at their lowest found, and apart, from runs that aren't among those timed here. For a metal complex that any cycle doses, a whole silane, H2, O2, O3 and N2O, that is only among the forms in which it lands from the gas. Free molecules and solids were relaxed in rev-vdW-DF2 too, in cells and meshes of their own, and each method has one cutoff for them and the slab. Atoms count as bonded within 1.22 times the sum of their covalent radii plus 0.1 Å, and hollows of different stacking aren't told apart.", "search": "The learned potential PET-MAD began 18 scans and 40 guesses with the bonds half made, and refined the lowest, which it also tried at 24 other places. Another learned potential climbed from 32 copies of the lowest tops. DFT tried 2 of the lowest paths, and a lower one may exist. Moves between sites and conformers are taken to be faster than the step. One calculator jumped between all these structures, which is the likely cause of any warning on its trajectory's energy.", "known_errors": ["Against 15 barriers of small molecules on Ru, Rh, Ir and NiAl, derived from measurements (three are those of functionals that match molecular beams, one of them RPBE), the mean absolute error was 0.41 eV (46% of the mean size) in rev-vdW-DF2, 0.50 (55%) in r²SCAN+rVV10, 0.35 (39%) in optB88-vdW and 0.16 (18%) in RPBE. On average rev-vdW-DF2 put the 7 from the gas 0.56 eV (77%) too low, the 5 splittings on the surface 0.29 eV (31%) too low and the 3 recombinations 0.28 eV (22%) too high. In rev-vdW-DF2, 29 differences between them of over 0.2 eV (0.87 on average) were 58% off, and 86% had the right sign. So rev-vdW-DF2 missed our pass mark (0.2 eV and 25%, with differences under 50% off and 85% right in sign). RPBE met it. Trends between faces are barely tested. No measured case had a halogen, a precursor or a large ligand, or was on Mo or a silicide.", "In all 26 whole reactions that were checked against tabulated enthalpies (of metal halides, carbonyls and RuO₄), all four methods put the way from the gaseous precursor to the film too far uphill, by a mean 1.6 to 1.9 eV a molecule (47% to 57% of the mean size). Their spread doesn't show this error, and how it's shared among the steps is unknown.", "A random 162 steps were searched again on PET-MAD alone, about three times as hard and from another seed. In rev-vdW-DF2 its top was over 0.1 eV lower (about 14% of a typical barrier) in 24, and that much higher in 11. Only 10 of the lower ones were converged saddles that lead to the products, and those were at most 0.5 eV lower.", "As a test of the program alone, VASP made r²SCAN+rVV10 single points on the same structures for 1099 steps of smaller fragments without spin. Its barriers differed from our DFT code's by a mean 0.004 eV (0.6% of their mean size), and by at most 0.03."], "outcome": "The top is a saddle that was converged on DFT's forces, with a negative curvature along its mode. DFT relaxations from its two sides gave the structures before and after it. Those could stop at 0.05 eV/Å, so either may be a shelf and no true minimum.", "top_above_the_reactants_eV": {"rev-vdW-DF2": 0.02, "r²SCAN+rVV10": 0.01, "optB88-vdW": 0.01, "RPBE": 0.01, "range": "0.01 eV, of values near zero (0.01 eV without RPBE)"}, "top_above_the_free_molecule_eV": {"rev-vdW-DF2": -0.85, "r²SCAN+rVV10": -1.07, "optB88-vdW": -0.89, "RPBE": -0.02, "range": "1.05 eV, 148% of their mean size (0.22 eV without RPBE)", "signs": "too near zero to tell"}, "reaction_energy_eV": {"rev-vdW-DF2": -0.31, "r²SCAN+rVV10": -0.38, "optB88-vdW": -0.32, "RPBE": -0.43, "range": "0.12 eV, 33% of their mean size (0.07 eV without RPBE)", "signs": "agree"}, "rates": {"about": "By transition-state theory, at kT/h over the highest in free energy of the top and the two sides, with no tunnelling, diffusion or count of equivalent paths. Where two fragments meet, a constant is per site, and is to be multiplied by both coverages. The adsorbate's atoms vibrate harmonically on a rigid slab, with imaginary modes and those under 50 cm⁻¹ raised to that, which understates the entropy of what is loosely bound.", "°C": [200, 300, 400], "forward": {"rev-vdW-DF2_zero_point_change_to_the_top_eV": -0.01, "rev-vdW-DF2_prefactor_over_the_top_at_300_°C_per_s": "5.0e+12", "log10_rate_constant_per_s": {"rev-vdW-DF2": [12.6, 12.6, 12.7], "r²SCAN+rVV10": [12.7, 12.7, 12.7], "optB88-vdW": [12.7, 12.7, 12.7], "RPBE": [12.7, 12.7, 12.7], "range": [0.1, 0.1, 0.0], "range_without_RPBE": [0.1, 0.1, 0.0]}}, "backward": {"rev-vdW-DF2_zero_point_change_to_the_top_eV": 0.01, "rev-vdW-DF2_prefactor_over_the_top_at_300_°C_per_s": "2.6e+11", "log10_rate_constant_per_s": {"rev-vdW-DF2": [7.8, 8.5, 8.9], "r²SCAN+rVV10": [7.2, 7.9, 8.4], "optB88-vdW": [7.8, 8.4, 8.9], "RPBE": [6.6, 7.5, 8.0], "range": [1.2, 1.0, 0.9], "range_without_RPBE": [0.6, 0.6, 0.5]}}, "from_the_gas": {"about": "Of an ideal gas that is trapped at every collision, and then either leaves or takes this step, on 15 sites a nm².", "collisions_per_site_and_s_at_10_Pa": [9500.0, 8600.0, 8000.0], "log10_chance_per_collision": {"rev-vdW-DF2": [0.0, 0.0, 0.0], "r²SCAN+rVV10": [0.0, 0.0, 0.0], "optB88-vdW": [0.0, 0.0, 0.0], "RPBE": [-5.0, -4.8, -4.7], "range": [5.0, 4.8, 4.7], "range_without_RPBE": [0.0, 0.0, 0.0]}}}, "in_rev-vdW-DF2": {"apart": {"Al(CH3)3*": "Al to 1 Al and 1 Cu; C to 1 Al", "Al(CH3)2*": "Al to 1 Al and 1 Cu", "CH3*": "C to 1 Al"}, "along_the_path": {"before": {"eV_against_the_top_on_the_structures_mesh": -0.02, "parting_Al1–C2_Å": 2.42, "bonded": "Al to 1 Al and 1 Cu; C to 1 Al"}, "top": {"eV_against_the_top_on_the_structures_mesh": 0.0, "parting_Al1–C2_Å": 2.79, "bonded": "Al to 1 Al and 1 Cu; C to 1 Al"}, "after": {"eV_against_the_top_on_the_structures_mesh": -0.02, "parting_Al1–C2_Å": 3.12, "bonded": "Al to 1 Al and 1 Cu; C to 1 Al"}}, "at_the_top": {"bonds_to_the_slab_Å": {"Al1–Cu(s)": [2.42], "Al1–Al(s)": [3.12], "C2–Al(s)": [2.03]}, "own_bonds_Å": {"Al1–C6": 1.97, "Al1–C10": 1.97}, "bader_charge_e": -0.14, "bader_charges_e": {"Al1": 2.06, "C2": -0.73, "C6": -0.71, "C10": -0.72}, "work_function_eV": {"clean": 4.6, "with_it": 4.49}, "d_band_centre_of_the_bonded_atoms_when_clean_eV": -3.3, "largest_move_of_a_slab_atom_Å": 0.12, "wavenumbers_cm-1": "39i 32 59 88 104 107 109 113 137 142 173 227 428 548 566 578 602 615 650 661 701 1165 1175 1176 1364 1388 1391 1394 1397 1410 2891 2912 2917 2952 2983 2988 2994 2999 3010", "structure_Å": "Al1 0.00 0.00 2.02; C2 -1.19 2.52 2.04; H3 -2.11 2.30 2.60; H4 -1.08 3.62 2.00; H5 -0.32 2.18 2.64; C6 -1.55 -0.79 2.95; H7 -1.67 -0.35 3.96; H8 -1.40 -1.87 3.07; H9 -2.49 -0.65 2.40; C10 1.63 0.51 3.01; H11 2.18 1.35 2.55; H12 1.40 0.78 4.05; H13 2.33 -0.35 3.04; Cu(s) -0.10 -0.13 -0.39; Al(s) -1.45 1.99 0.10"}}, "doubts": ["Some of these results are doubtful; see the notes after them."], "notes_on_the_results": {"doubts": ["On PET-MAD the molecule broke as it landed in 75 of 112 tries, so it probably also has a faster way to split than this one."]}, "run_times": ["a search for a fragment's poses with the learned potential PET-MAD (85 atoms): 1,785 s on 16 vCPUs (Intel Xeon).", "a search for a step's saddles with the learned potential PET-MAD (85 atoms): 681 s on 16 vCPUs (AMD EPYC).", "rev-vdW-DF2 search for a saddle and its ends in our DFT code, with the learned potential PET-MAD choosing the steps, 2 runs (85 atoms): 300 to 584 s each on 16 vCPUs (Intel Xeon).", "rev-vdW-DF2 relaxation of a slab in our DFT code (72 atoms): 53 s on 16 vCPUs (Intel Xeon).", "rev-vdW-DF2 single point on a slab in our DFT code, with a search for lower electronic states, 3 runs (72 to 85 atoms): 18 to 417 s each on 16 vCPUs (AMD EPYC, Intel Xeon).", "r²SCAN+rVV10 single point on a slab in our DFT code, with a search for lower electronic states, 2 runs (72 to 85 atoms): 152 to 302 s each on 16 vCPUs (Intel Xeon).", "optB88-vdW single point on a slab in our DFT code, with a search for lower electronic states, 2 runs (72 to 85 atoms): 28 to 77 s each on 16 vCPUs (AMD EPYC, Intel Xeon).", "RPBE single point on a slab in our DFT code, with a search for lower electronic states, 2 runs (72 to 85 atoms): 21 to 36 s each on 16 vCPUs (AMD EPYC).", "searches for saddles and their ends with a learned potential, and not DFT (85 atoms): 17 s on one shared H100.", "rev-vdW-DF2 force constants of an adsorbate by finite differences in our DFT code, 3 runs (85 atoms): 425 to 1,058 s each on 16 vCPUs (Intel Xeon)."]}